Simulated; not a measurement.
{"material": "Ag3BO3", "space_group": "R32 (155)", "method": "Plane-wave PAW DFT in our DFT code, on a perfect, fully ordered crystal, which may really be disordered, or stable only at another pressure or temperature. The main method, r²SCAN, relaxed it at 0 K within its space group, and searched its primitive cell for a lower electronic or magnetic state. Its Fermi surface is in r²SCAN, PBEsol, LAK (the meta-GGA of Lebeda, Aschebrock and Kümmel), HSE06 and r²SCAN with spin–orbit coupling, all from that structure and any moments, with no further search. Spin–orbit coupling is left out unless it's named. The interpolated bands were cut into sheets at a row of energies, for a thermal mean at 295 K, and Chambers's formula was summed over the electrons' semiclassical orbits on them, without magnetic breakdown. Except in any section on phonons, the scattering isn't calculated. Every state is assumed to have either the same mean free path λ or the same relaxation time, whose size then cancels from the weak-field Hall coefficient. The Hall tensors for assumed scattering in r²SCAN, PBEsol, LAK, HSE06 and r²SCAN with spin–orbit coupling, at 295 K, and any bands' parts of them, come instead from further runs, in which our own code summed the weak-field limit of Chambers's formula over the sheets' triangles, with no orbits. Those sheets were cut at the usual accuracy.", "definitions": "The Hall tensor R is that of E = (R B) × J, and is negative for electrons. Its mean is a third of its trace. The Hall density is 1/|eR|, from that mean, and counts the carriers only for a single round pocket. ρλ is the resistivity times an equal path, and its mean is that of the mean conductivity. The Hall mobility is the size of the mean R over the mean resistivity, so in an anisotropic metal it mixes directions. It's left out where the anisotropy is extreme, or puts it above the mobility for every choice of axes. The ballistic conductance is per area of the named plane. x lies along a, y in the plane of a and b, and z at right angles to both.", "tests": "Our tests, as shares of a Hall tensor's largest component (or of 0.5e-10 m³/C, if that is more), for assumed scattering: in the main method, finer meshes and sheets moved about 4,000 metals' tensors at 0 K by a median 0.3%, about one in 100 by over 10%, and the worst by 56%. Our own sum over the triangles stands in for the orbits where the usual sheets failed, where ρλ differs over tenfold between directions, or where the tensors at 0 and 295 K lie very far apart. In PBEsol, VASP with BoltzTraP2 repeated 131 cells of up to 8 atoms within a median 2.5% for equal paths and 5% for equal times, though a tenth were over about 20% off, and the worst 73%. The finer settings moved the mean transverse magnetoresistance at 100 T nm by a median 0.3% of itself and up to 20%, where it's over 0.001%. HSE06's k-mesh is twice as coarse as the others', and neither it nor the phonons' meshes were tested.", "lab_check": "Our Hall coefficients missed their lab check, which was fixed beforehand for equal paths. In 15 nonmagnetic compounds at room temperature, two of them silicides and none an aluminide, the main method's differed from the measured ones by a median 59%, with one sign wrong, and 5 of 14 elements' signs were wrong too. For equal times the compounds' differed by 57%, with no sign wrong. With the phonons' own scattering they differed by 39%, with no sign wrong, in the 14 that gave a value. Most of the measurements are of films or were read off figures, and three doubtful ones were left out. Other studies of three of our worst misses, which we looked for only afterwards, differ from those used by up to tenfold and lie nearer to ours, so these figures may overstate our errors up to twofold.", "doubts": ["Some of these results are doubtful; see the notes after them."], "with_the_phonons'_scattering": {"method": "The linearised Boltzmann equation was solved at 295 K, at each functional's own 0 K lattice and without spin–orbit coupling, with harmonic phonons and their couplings from density-functional perturbation theory. It leaves out thermal expansion, anharmonicity, defects and all other scattering. The mean free path is ρλ over the resistivity, averaged over three axes.", "no_result": {"r²SCAN": "Its harmonic phonons have imaginary modes, of up to 8.1i meV, beside which the scattering has no converged value."}}, "Hall_coefficient_at_295_K_for_assumed_scattering_1e-10_m3_C": {"r²SCAN": {"equal_mean_free_paths": {"field along a": 15.8, "field along c": -75.3, "mean": -14.6}, "equal_relaxation_times": {"field along a": -115.0, "field along c": -150.0, "mean": -126.0}}, "PBEsol": {"equal_mean_free_paths": {"field along a": 12.3, "field along c": -44.2, "mean": -6.54}, "equal_relaxation_times": {"field along a": -60.4, "field along c": -85.7, "mean": -68.8}}, "LAK": {"equal_mean_free_paths": {"field along a": 11.0, "field along c": -115.0, "mean": -31.0}, "equal_relaxation_times": {"field along a": -175.0, "field along c": -221.0, "mean": -190.0}}, "HSE06": {"equal_mean_free_paths": {"field along a": -818.0, "field along c": -2120.0, "mean": -1250.0}, "equal_relaxation_times": {"field along a": -2450.0, "field along c": -2910.0, "mean": -2600.0}}, "r²SCAN with spin–orbit coupling": {"equal_mean_free_paths": {"field along a": 13.0, "field along c": -74.9, "mean": -16.3}, "equal_relaxation_times": {"field along a": -114.0, "field along c": -149.0, "mean": -126.0}}}, "its_mean_for_equal_paths": {"sign": "All 5 methods with a value have it negative, though they share that assumption.", "range_across_methods_1e-10_m3_C": 1240.0, "as_percent_of_their_mean_size": 470.0}, "from_that_mean": {"r²SCAN": {"sign": "as of electrons", "Hall_density_1e22_per_cm3": 0.428, "Hall_density_per_atom": 0.0571, "Hall_mobility_for_each_nm_of_path_cm2_V_s": 1.18}, "PBEsol": {"sign": "as of electrons", "Hall_density_1e22_per_cm3": 0.955, "Hall_density_per_atom": 0.127, "Hall_mobility_for_each_nm_of_path_cm2_V_s": 0.799}, "LAK": {"sign": "as of electrons", "Hall_density_1e22_per_cm3": 0.201, "Hall_density_per_atom": 0.0268, "Hall_mobility_for_each_nm_of_path_cm2_V_s": 1.85}, "HSE06": {"sign": "as of electrons", "Hall_density_1e22_per_cm3": 0.00499, "Hall_density_per_atom": 0.000666, "Hall_mobility_for_each_nm_of_path_cm2_V_s": 10.3}, "r²SCAN with spin–orbit coupling": {"sign": "as of electrons", "Hall_density_1e22_per_cm3": 0.382, "Hall_density_per_atom": 0.051, "Hall_mobility_for_each_nm_of_path_cm2_V_s": 1.31}}, "by_band_in_r²SCAN_for_equal_paths": {"about": "The bands near the Fermi level, upwards in energy, but for those with next to no part. Two that a screw axis sticks together on a face of the zone count as one.", "bands": [{"percent_of_the_conductivity": 0.0, "part_of_the_mean_Hall_coefficient_1e-10_m3_C": 0.033}, {"percent_of_the_conductivity": 46.8, "part_of_the_mean_Hall_coefficient_1e-10_m3_C": 31.8}, {"percent_of_the_conductivity": 53.2, "part_of_the_mean_Hall_coefficient_1e-10_m3_C": -46.5}]}, "magnetoresistance": {"about": "The rise of the resistivity in a field, in % and to no finer than 0.001, for equal paths. It depends only on the field times the path. A mean is over fields and currents along x, y and z. These values have no lab check.", "transverse_mean": {"r²SCAN": {"100 T nm": 0.62, "1000 T nm": 36.0}, "PBEsol": {"100 T nm": 0.48, "1000 T nm": 29.0}, "LAK": {"100 T nm": 0.67, "1000 T nm": 41.0}, "HSE06": {"100 T nm": 1.7, "1000 T nm": 100.0}, "r²SCAN with spin–orbit coupling": {"100 T nm": 0.6, "1000 T nm": 35.0}}, "longitudinal_mean": {"r²SCAN": {"100 T nm": 0.12, "1000 T nm": 5.0}, "PBEsol": {"100 T nm": 0.1, "1000 T nm": 4.6}, "LAK": {"100 T nm": 0.11, "1000 T nm": 4.9}, "HSE06": {"100 T nm": 0.097, "1000 T nm": 2.9}, "r²SCAN with spin–orbit coupling": {"100 T nm": 0.12, "1000 T nm": 4.9}}, "in_r²SCAN_at_100_T_nm": {"field along x": {"current along x": 0.17, "current along y": 0.74, "current along z": 0.75}, "field along y": {"current along x": 0.74, "current along y": 0.17, "current along z": 0.75}, "field along z": {"current along x": 0.37, "current along y": 0.37, "current along z": 0.031}}}, "Fermi_surface": {"r²SCAN": {"rho_lambda_1e-16_ohm_m2": {"along a": 129.0, "along c": 115.0, "mean": 124.0}, "mean_speed_1e5_m_s": 3.6, "ballistic_conductance_1e15_S_m2": {"(0001)": 0.0624, "(10-10)": 0.058, "(11-20)": 0.0583, "(10-11)": 0.0622}}, "PBEsol": {"rho_lambda_1e-16_ohm_m2": {"along a": 88.7, "along c": 70.8, "mean": 81.8}, "mean_speed_1e5_m_s": 3.25, "ballistic_conductance_1e15_S_m2": {"(0001)": 0.099, "(10-10)": 0.0853, "(11-20)": 0.0856, "(10-11)": 0.0977}}, "LAK": {"rho_lambda_1e-16_ohm_m2": {"along a": 172.0, "along c": 160.0, "mean": 168.0}, "mean_speed_1e5_m_s": 3.71, "ballistic_conductance_1e15_S_m2": {"(0001)": 0.045, "(10-10)": 0.0433, "(11-20)": 0.0436, "(10-11)": 0.0452}}, "HSE06": {"rho_lambda_1e-16_ohm_m2": {"along a": 1110.0, "along c": 1510.0, "mean": 1220.0}, "mean_speed_1e5_m_s": 3.57, "ballistic_conductance_1e15_S_m2": {"(0001)": 0.00524, "(10-10)": 0.00645, "(11-20)": 0.00648, "(10-11)": 0.00547}}, "r²SCAN with spin–orbit coupling": {"rho_lambda_1e-16_ohm_m2": {"along a": 129.0, "along c": 115.0, "mean": 124.0}, "mean_speed_1e5_m_s": 3.59, "ballistic_conductance_1e15_S_m2": {"(0001)": 0.0622, "(10-10)": 0.0579, "(11-20)": 0.0581, "(10-11)": 0.062}}}, "at_0_K": {"Hall_coefficient_1e-10_m3_C": {"r²SCAN": {"equal_mean_free_paths": {"field along a": 57.1, "field along c": -18.2, "mean": 32.0}, "equal_relaxation_times": {"field along a": -121.0, "field along c": -161.0, "mean": -134.0}}, "PBEsol": {"equal_mean_free_paths": {"field along a": 29.6, "field along c": -32.7, "mean": 8.83}, "equal_relaxation_times": {"field along a": -61.4, "field along c": -89.1, "mean": -70.6}}, "LAK": {"equal_mean_free_paths": {"field along a": 87.3, "field along c": -22.4, "mean": 50.7}, "equal_relaxation_times": {"field along a": -193.0, "field along c": -247.0, "mean": -211.0}}, "HSE06": {"equal_mean_free_paths": {"field along a": 5420.0, "field along c": -1050.0, "mean": 3270.0}, "equal_relaxation_times": {"field along a": -13500.0, "field along c": -16000.0, "mean": -14300.0}}, "r²SCAN with spin–orbit coupling": {"equal_mean_free_paths": {"field along a": 56.2, "field along c": -34.2, "mean": 26.1}, "equal_relaxation_times": {"field along a": -122.0, "field along c": -161.0, "mean": -135.0}}}, "largest_change_of_a_component_with_finer_meshes_and_sheets_in_r²SCAN": {"equal_mean_free_paths": {"1e-10_m3_C": 0.013, "percent_of_the_largest_component": 0.0}, "equal_relaxation_times": {"1e-10_m3_C": 0.058, "percent_of_the_largest_component": 0.0}}}, "copper_calculated_likewise": {"Hall_coefficient_at_295_K_1e-10_m3_C": {"with_the_phonons'_scattering": {"r²SCAN": -0.399, "PBEsol": -0.389, "RPBE": -0.477}, "equal_mean_free_paths": {"r²SCAN": -0.357, "PBEsol": -0.358, "LAK": -0.35, "HSE06": -0.375}, "equal_relaxation_times": {"r²SCAN": -0.452, "PBEsol": -0.453, "LAK": -0.444, "HSE06": -0.472}}, "transverse_magnetoresistance_at_100_T_nm_percent": {"r²SCAN": 0.027, "PBEsol": 0.027, "LAK": 0.027, "HSE06": 0.028}}, "structure_in_r²SCAN": {"conventional_cell": {"lengths_A": [10.0716, 10.0716, 3.1898], "angles_deg": [90.0, 90.0, 120.0]}, "primitive_vectors_A": [[5.0358, 2.9074, 1.0633], [-5.0358, 2.9074, 1.0633], [0.0, -5.8148, 1.0633]], "fractional_sites": [["Ag", 0.4881, 0.5119, 0.0], ["Ag", 0.0, 0.4881, 0.5119], ["Ag", 0.5119, 0.0, 0.4881], ["B", 0.0, 0.0, 0.0], ["O", 0.8637, 0.1363, 0.0], ["O", 0.0, 0.8637, 0.1363], ["O", 0.1363, 0.0, 0.8637]]}, "notes_on_the_results": {"doubts": ["In LAK and HSE06 its Fermi surface is small, so a slight shift of its bands or slight doping could change these values greatly.", "Its lattice has imaginary harmonic phonons at 295 K in r²SCAN, of up to 8.1i meV. Whether the real crystal keeps this structure wasn't calculated.", "For a field along at least one axis, the Hall coefficient's sign depends on the scattering.", "In r²SCAN its bands' parts of the mean Hall coefficient for equal paths nearly cancel, so unequal scattering could change even its sign."]}, "run_times": ["r²SCAN relaxation of the crystal, with a search for lower electronic states, in our DFT code (7 atoms): 582 s on 32 vCPUs (Intel Xeon).", "r²SCAN Fermi sheets at 295 K, with their orbits in a magnetic field, in our DFT code (7 atoms): 44 s on 16 vCPUs (AMD EPYC).", "r²SCAN Fermi sheets at 0 K, with their orbits in a magnetic field, in our DFT code, 2 runs (7 atoms): 23 to 75 s each on 16 vCPUs (AMD EPYC, AMD EPYC 9R45).", "PBEsol Fermi sheets at 295 K, with their orbits in a magnetic field, in our DFT code (7 atoms): 44 s on 16 vCPUs (AMD EPYC).", "PBEsol Fermi sheets at 0 K, with their orbits in a magnetic field, in our DFT code (7 atoms): 69 s on 16 vCPUs (AMD EPYC 9755).", "LAK Fermi sheets at 295 K, with their orbits in a magnetic field, in our DFT code (7 atoms): 35 s on 16 vCPUs (AMD EPYC).", "LAK Fermi sheets at 0 K, with their orbits in a magnetic field, in our DFT code (7 atoms): 80 s on 16 vCPUs (AMD EPYC 9755).", "HSE06 Fermi sheets at 295 K, with their orbits in a magnetic field, in our DFT code (7 atoms): 824 s on 16 vCPUs (Intel Xeon).", "HSE06 Fermi sheets at 0 K, with their orbits in a magnetic field, in our DFT code (7 atoms): 612 s on 16 vCPUs (Intel Xeon).", "r²SCAN with spin–orbit coupling Fermi sheets at 295 K, with their orbits in a magnetic field, in our DFT code (7 atoms): 122 s on 16 vCPUs (AMD EPYC).", "r²SCAN with spin–orbit coupling Fermi sheets at 0 K, with their orbits in a magnetic field, in our DFT code (7 atoms): 110 s on 16 vCPUs (AMD EPYC).", "r²SCAN phonons and their Hall coefficient, in our DFT code (7 atoms): 10,471 s on 32 vCPUs (AMD EPYC).", "r²SCAN Fermi sheets at 295 K, for the sum over their triangles, in our DFT code (7 atoms): 135 s on 16 vCPUs (Intel Xeon).", "PBEsol Fermi sheets at 295 K, for the sum over their triangles, in our DFT code (7 atoms): 114 s on 16 vCPUs (Intel Xeon).", "LAK Fermi sheets at 295 K, for the sum over their triangles, in our DFT code (7 atoms): 163 s on 16 vCPUs (Intel Xeon).", "HSE06 Fermi sheets at 295 K, for the sum over their triangles, in our DFT code (7 atoms): 815 s on 16 vCPUs (AMD EPYC).", "r²SCAN with spin–orbit coupling Fermi sheets at 295 K, for the sum over their triangles, in our DFT code (7 atoms): 360 s on 16 vCPUs (AMD EPYC)."]}